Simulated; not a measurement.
{"formula": "Nd3BeCrS7", "space_group": "P6_3", "property": "magnetic ordering temperature, exchange couplings and magnons", "method": {"name": "r²SCAN linear response, with a classical Monte Carlo", "program": "Our DFT code and UppASD 6.0.2"}, "notes": ["These values belong to the calculated collinear order, which may well not be the real one, and another order would have others.", "The spins are turned slightly, with all the electrons free to relax, and the energy is mapped on E = −Σ J e·e over pairs of unit vectors, so a positive J favours parallel spins.", "The model leaves out anisotropy, which can hold a collinear order against a small gain.", "The Curie–Weiss temperature is much rougher than an ordering temperature, and can have the wrong sign where couplings compete.", "A coupling's neighbours are the number of such pairs that an atom of its first site has, on average.", "With the same couplings, quantum spins S would have mean-field and Curie–Weiss temperatures (S + 1)/S times as large as these classical ones.", "The remaining notes are on the crystal's structure and ground state.", "Nd is calculated as trivalent, with its 4f electrons held in the core, so their moment and levels are left out. Its PAW file is pslibrary's, regenerated with an added f projector that was set by agreement with VASP.", "r²SCAN can choose the wrong magnetic order, or give one to a crystal that really has none."], "caution": "Some of these results are doubtful; see the notes after them.", "values": {"neel_temperature_without_4f_moments_K": null, "mean_field_temperature_without_4f_moments_K": 170, "curie_weiss_temperature_without_4f_moments_K": -142, "model_keeps_the_order": false, "magnon_bandwidth_meV": null, "mean_spins_with_what_they_induce_μB": {"Cr": 2.88}, "chief_couplings": [{"pair": "Cr–Cr", "distance_Å": 3.03, "neighbours": 2, "spins": "opposed", "J_meV": -20.2}, {"pair": "Cr–Cr", "distance_Å": 6.07, "neighbours": 2, "spins": "parallel", "J_meV": 1.7}, {"pair": "Cr–Cr", "distance_Å": 10.35, "neighbours": 12, "spins": "opposed", "J_meV": 0.02}]}, "structure": {"cell": {"a": 9.897, "c": 6.065}, "sites": [["Nd", "6c", 0.1518, 0.3926, 0], ["Be", "2b", "1/3", "2/3", 0.4134], ["Cr", "2a", 0, 0, 0.3169], ["S", "2b", "1/3", "2/3", 0.76], ["S", "6c", 0.0873, 0.22, 0.5725], ["S", "6c", 0.1056, 0.5823, 0.2858]], "relaxed_in": "r²SCAN", "starting_structure": "a calculated one from the Materials Project"}, "ground_state": {"method": "r²SCAN", "program": "our DFT code", "energy_above_hull_meV_per_atom": 32, "magnetic_order_without_4f_moments": "antiferromagnetic"}, "notes_on_the_results": {"notes": ["In this calculation it is an insulator. The 4f spins of Nd are left out, since those electrons are held in the core. So these results are for the other spins alone. In the real crystal the 4f spins couple to those, which can change the order, its temperature and its magnons, most where the other spins' own couplings are weak.", "All of one atom's couplings add up to: Cr +43.8 meV. In such a sum each counts as positive where it favours this order. The model fades them out between 7 and 14 Å, and each sum is of the faded ones, though the chief couplings are given whole. In the model, parallel spins lie 40 meV per spin above this order, with the structure held.", "Cooled in UppASD, the model ends in a spiral or canted state, 0.06 meV per spin below this order. That gain is 0.3% of the cooled state's energy. In that state the Cr–Cr pairs at 10.35 Å that are opposed in this order have a mean cosine of +0.48, and the Cr–Cr pairs at 11.61 Å that are parallel in this order have a mean cosine of −0.48.", "In a classical Monte Carlo (UppASD) the cooled state orders at 8.4 K, against 170 K in mean field. Since that state isn't the collinear order that was calculated, only the mean-field figure, which is nearly the same for both, is given as a value. Its couplings of over a twentieth of the strongest join the spins only into chains. The Monte Carlo's figure then rests on what little holds the order together, and on the shape of the sample that was simulated, so it isn't given as a value. Whether and where the real crystal orders would also depend on quantum fluctuations and on the anisotropy, which is left out.", "The response is on a k-mesh of 45 points, with a smearing of 0.05 eV.", "For Cr, Mn, Fe and Ni, r²SCAN's couplings are usually too strong (judging by Alaei et al., arXiv:2504.15764). Classical spins order too low, which partly hides that in the temperature.", "The remaining notes are on the crystal's structure and ground state.", "Without a U, the gap in r²SCAN of a compound with moments on an open d shell can be several times too narrow."]}, "run_times": {"this_property": ["Our DFT code, r²SCAN single point (24 atoms, 45 k-points, spin-polarised, light settings): 17 s on 16 vCPUs (AMD EPYC).", "Our DFT code, r²SCAN single point with exchange couplings (24 atoms, 45 k-points, spin-polarised): 6.1 min on 16 vCPUs (Intel Xeon).", "UppASD, classical Heisenberg Monte Carlo temperature scan with the model's ground state (2 spins and 50 couplings per cell, supercells of some thousands of spins): 2.2 min on 2 vCPUs (AMD EPYC).", "Together these used 1.8 vCPU-hours."]}}